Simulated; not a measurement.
{"formula": "Tl2Sn3Cl8", "space_group": "C2/m", "property": "electric field gradients and quadrupole couplings", "method": {"name": "r²SCAN+rVV10", "program": "dft", "known_error": "In our tests on 74 crystals, 83 quadrupole couplings of various elements lay typically 10% from the measured ones, and within 25% four times in five, though small ones can be far off."}, "notes": ["The gradients are for atoms at rest. Vzz is the tensor's principal value of largest size. A coupling is the size of eQVzz/h, for the isotope's tabulated quadrupole moment Q (Stone, IAEA, INDC(NDS)-0833, 2021). A site's number counts its element's sites in the structure's order.", "Spin–orbit coupling is left out, which can move the gradients at and beside Tl and Sn. In our tests it moved some heavy elements' by next to nothing, and Bi's in Bi₂Se₃ by over half.", "We haven't compared a gradient at Tl with measurement, so the known error doesn't cover it.", "The remaining notes are on the crystal's structure and ground state.", "Without spin–orbit coupling, the gap in r²SCAN+rVV10 of a halide of Tl or Pb is typically about 10% too narrow.", "With spin–orbit coupling a gap in r²SCAN+rVV10 is usually too narrow, so it needn't be nearer the real one than the gap without."], "caution": "Some of these results are doubtful; see the notes after them.", "values": {"sites": {"Tl": {"Vzz_1e21_V_per_m2": -5.0, "asymmetry": 0.65}, "Sn1": {"Vzz_1e21_V_per_m2": 3.54, "asymmetry": 0.97}, "Sn2": {"Vzz_1e21_V_per_m2": -6.79, "asymmetry": 0.58}, "Cl1": {"Vzz_1e21_V_per_m2": 4.22, "asymmetry": 0.15, "Vzz_axis": "towards a neighbouring Sn", "isotope": "35Cl", "quadrupole_coupling_size_MHz": 8.33, "highest_NQR_line_MHz": 4.18}, "Cl2": {"Vzz_1e21_V_per_m2": -10.3, "asymmetry": 0.29, "Vzz_axis": "at 87° to its shortest bond (to Sn)", "isotope": "35Cl", "quadrupole_coupling_size_MHz": 20.3, "highest_NQR_line_MHz": 10.3}, "Cl3": {"Vzz_1e21_V_per_m2": -5.3, "asymmetry": 0.58, "Vzz_axis": "at 85° to its shortest bond (to Sn)", "isotope": "35Cl", "quadrupole_coupling_size_MHz": 10.5, "highest_NQR_line_MHz": 5.51}}}, "structure": {"cell": {"a": 15.226, "b": 7.513, "c": 7.584, "beta": 109.76}, "sites": [["Tl", "4i", 0.2658, 0, 0.8064], ["Sn", "2a", 0, 0, 0], ["Sn", "4h", 0, 0.2345, 0.5], ["Cl", "4i", 0.1354, 0, 0.3618], ["Cl", "4i", 0.3966, 0, 0.5507], ["Cl", "8j", 0.1087, 0.2523, 0.8795]], "relaxed_in": "r²SCAN+rVV10", "starting_structure": "a calculated one from the Alexandria database"}, "ground_state": {"method": "r²SCAN+rVV10", "program": "dft", "energy_above_hull_meV_per_atom": 84, "magnetic_order": "none"}, "notes_on_the_results": {"notes": ["By Löwdin's projections, Cl1's p orbital along the axis of Vzz holds 1.76 electrons, and the two across it 1.86 each on average; Cl2's p orbital along the axis of Vzz holds 1.93 electrons, and the two across it 1.72 each on average; Cl3's p orbital along the axis of Vzz holds 1.88 electrons, and the two across it 1.77 each on average. These counts move charge from anions to cations, so they compare only between sites with like neighbours, and to about 0.03 electron. In our tests such counts followed large changes of a gradient, but not always those of about 10%.", "Where the asymmetry is near 1, Vzz's sign and axis say little.", "The remaining notes are on the crystal's structure and ground state.", "The crystal's relaxation moved far from the starting structure."]}, "run_times": {"this_property": ["r²SCAN+rVV10 single point with electric field gradients (13 atoms, 96 k-points): 13 s on 16 vCPUs (Intel Xeon).", "r²SCAN+rVV10 single point (13 atoms, 96 k-points): 21 s on 16 vCPUs (Intel Xeon).", "Together these used 9.1 vCPU-minutes."]}}